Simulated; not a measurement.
{"formula": "AlCr5S8", "space_group": "F-43m", "property": "band gap", "method": {"name": "HSE06, without phonons or spin–orbit coupling", "program": "dft", "known_error": "In our tests on 44 magnetic insulators of 3d metals, HSE06 missed the measured gap, mostly an edge of absorption, by 0.7 eV on average, and was usually too wide."}, "notes": ["The least direct gap is taken within one spin.", "HSE06 can open a false gap in a magnetic chalcogenide, pnictide or intermetallic compound of V, Cr, Fe, Co or Ni that is really a metal, or make a real gap far too wide: in one of our tests three times the measured one.", "The remaining notes are on the crystal's structure and ground state.", "r²SCAN can choose the wrong magnetic order, or give one to a crystal that really has none."], "values": {"band_gap_eV": 1.13, "gap_type": "between opposite spins", "valence_top_at": "Γ", "conduction_bottom_at": "Γ", "least_direct_gap_eV": 1.46, "least_direct_gap_at": "W"}, "structure": {"cell": {"a": 10.056}, "sites": [["Al", "4a", 0, 0, 0], ["Cr", "4c", 0.25, 0.25, 0.25], ["Cr", "16e", 0.6222, 0.6222, 0.6222], ["S", "16e", 0.3853, 0.3853, 0.3853], ["S", "16e", 0.8683, 0.8683, 0.8683]], "relaxed_in": "r²SCAN", "starting_structure": "a calculated one from the Open Quantum Materials Database"}, "ground_state": {"method": "r²SCAN", "program": "dft", "energy_above_hull_meV_per_atom": 0, "band_gap_eV": 0.57, "magnetic_order": "ferromagnetic"}, "notes_on_the_results": {"notes": ["The valence top is in the majority spin, and the conduction bottom in the other."]}, "run_times": {"this_property": ["HSE06 single point with band energies (14 atoms, 3×3×3 k-mesh, bands at 6 k-points, spin-polarised): 64 s on 16 vCPUs (AMD EPYC)."]}}